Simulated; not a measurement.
{"film": "amorphous Ga–Zn oxide (Ga:Zn = 1:2)", "defect": "one H in an oxygen vacancy", "method": "Plane-wave PAW DFT in VASP 6.6.1, with the potentials In_d, Ga_d_GW, Zn, O and H, at 450 eV, in a periodic amorphous cell of about 72 metal atoms, made self-consistent at the one k-point (¼, ¼, ¼). Each run begins with a rough one in PBEsol, which in a charged cell gives a BRMIX warning, as it starts from neutral atoms. Every run is a single point at a structure that r²SCAN relaxed in our DFT code, in a cell that a learned potential had quenched. A defect's structure is a minimum from a search about one site. It needn't be the lowest there, nor its charge the stable one. The cell has one defect for about 100 O, and a uniform background cancels any charge. Its O are matched to the perfect film's by the least movement, which also names any vacant site, and a distance from the defect is from the nearest of that site and its H. r²SCAN and LAK are meta-GGAs, and HSE06 is a screened hybrid. A quadrupole coupling, as NMR sees it, is C_Q = eQV_zz/h, where V_zz is the largest principal value in size of the electric field gradient at the nucleus, with the atoms at rest and no spin. η is that tensor's asymmetry, from 0 to 1, and near 1 the sign of C_Q means little. Q is 2.85783 for ²H, −25.58 for ¹⁷O, 772 for ¹¹⁵In, 107 for ⁷¹Ga and 122 for ⁶⁷Zn, in mb (Pyykkö, Mol. Phys. 116, 1328, 2018), the last good to 8%. The cores are frozen, so their polarisation is left out. The atoms described are any H, any hydroxyl's O, the nearest metal to any H on metal and, where electrons are trapped, the nearby metal or pair of metals whose spheres gain most s electrons in r²SCAN. Beside an H, those must also match the metals that hold the electrons in our DFT code. If that leaves no O or no metal, the most changed one is added, which is that within 4 Å whose 1s level the defect moves most, up or down. In, Ga and Zn count as bonded to O within 2.65, 2.35 and 2.5 Å, and to H within 2.45, 2.2 and 2.25, and H to O within 1.3.", "film's_making": "The film is modelled by 7 cubic, periodic and stoichiometric cells of 156 atoms, with no surface and no hydrogen of their own. A learned potential cooled each from a melt, at 30 K/ps from 1,900 to 700 K, at no pressure. Most compositions were cooled more slowly, but those like this one then tend to crystallise. 1 more of this film's cells was dropped for beginning to crystallise. r²SCAN relaxed the cells to zero pressure, though a cube keeps a shear stress of about 1 GPa, and aged them: it put a vacancy (neutral, and +2) or a proton at each O, or a hydride beside each metal atom, relaxed, undid that and relaxed again, and kept any form that was over 0.04 eV lower with no O–O or metal–metal bond. A wider search can still find lower ones. A sputtered or ALD film isn't made so, and its structure may differ.", "known_errors": "Against PySCF's r²SCAN with all electrons in 11 small molecules, the gradients at In, Ga and Zn were on average 10 to 12% too small with the usual potentials, and 2 to 4% with semicore ones, which free the next s and p shells. With either they were about 4% too small at O, and 3% too large at H. In four cells of amorphous InGaZnO₄, semicore potentials raised In's by 10%, Ga's by 9% and Zn's by 4%. No value here is corrected for that. In five defects' cells with the usual potentials, a cutoff of 600 eV or four k-points moved an element's in r²SCAN by under 1% on average. No larger cell was tried, and no second code has repeated a film.", "lab_check": "Against seven measured couplings of Zn, Ga and O in crystalline oxides and hydroxides, r²SCAN's median miss was 20%, which misses our bar of 15%, LAK's 20% and HSE06's 18%. r²SCAN's were 20 to 26% too small at three Ga, 43% at the one Zn, and up to 17% too large at three O. With semicore potentials, which we tried afterwards, its median miss was 18%. We found none at In or H, or in a film.", "series": "Quadrupole couplings: single H atoms in oxygen vacancies in amorphous Ga–Zn oxide (Ga:Zn = 1:2)", "cell": {"name": "cell 5, site 113", "atoms_with_no_defect": "Ga24 Zn48 O84", "side_Å": 12.67, "film's_density_g/cm³": 5.14}, "charge": "+1", "hydrogen_is": "H on metal", "metals_about_the_vacant_site_in_the_perfect_film": "GaZn2", "atoms_within_4_Å_of_the_defect_or_described_below,_by_their_numbers_in_this_cell,_xyz_in_Å": "the vacant site: -0.16 0.01 0.22; H 155: 0.00 0.00 0.00; Ga 22: -0.48 -0.87 -1.22; Zn 44: 1.59 1.03 0.17; Zn 32: -1.05 1.22 1.69; O 80: 0.45 2.27 1.04; O 105: 0.44 -2.28 1.39; O 92: -1.46 0.28 -2.31; O 113: -1.93 -1.95 -0.65; O 128: 2.24 -0.09 1.81; O 107: -2.95 0.78 0.22; O 98: 2.82 0.01 -0.91; O 133: -0.37 0.01 3.18; Ga 14: 1.04 -1.18 2.70; O 153: 0.62 -1.94 -2.20; O 91: 0.84 2.54 -1.74; Zn 56: -1.29 -3.07 0.94; Ga 20: -3.40 -0.78 -0.71; Zn 65: -0.89 2.13 -2.62; Zn 64: 3.22 -1.33 0.52; Zn 49: 2.25 -0.75 -2.64; O 131: -2.46 2.35 2.36; Zn 37: 0.00 3.88 -0.56; O 109: -2.02 3.26 -1.17", "nuclei": [{"nucleus": "²H of atom 155", "is": "an H on metal", "neighbours_(and_how_many_O_each_metal_has)": "Ga at 1.58 Å (3 O), Zn at 1.90 Å (3 O); nearest O at 2.54 and 2.71 Å", "C_Q_MHz": {"r²SCAN": 0.08, "LAK": 0.083, "HSE06": 0.081}, "η": {"r²SCAN": 0.28, "LAK": 0.28, "HSE06": 0.31}}, {"nucleus": "¹⁷O of atom 80", "is": "the most changed O within 4 Å", "neighbours_(and_how_many_O_each_metal_has)": "Ga at 1.88 Å (4 O), Zn at 1.90 Å (3 O), Zn at 1.94 Å (4 O), Zn at 2.31 Å (5 O)", "from_the_defect_Å": 2.48, "in_the_perfect_film": "Ga at 1.84 Å (4 O), Zn at 1.93 Å (4 O), Zn at 2.03 Å (4 O), Zn at 2.19 Å (5 O)", "moved_from_there_Å": 0.21, "in_the_perfect_film_in_r²SCAN": {"C_Q_MHz": -2.06, "η": 0.6}, "C_Q_MHz": {"r²SCAN": 3.22, "LAK": 3.08, "HSE06": 3.34}, "η": {"r²SCAN": 0.35, "LAK": 0.29, "HSE06": 0.4}}, {"nucleus": "⁷¹Ga of atom 22", "is": "the nearest metal to an H on metal", "neighbours": "O at 1.82, 1.86 and 1.90 Å; H at 1.58 Å; nearest metal Ga at 2.96 Å", "from_the_defect_Å": 1.58, "in_the_perfect_film": "O at 1.77, 1.83, 1.86 and 1.91 Å; nearest metal Ga at 2.93 Å", "moved_from_there_Å": 0.13, "in_the_perfect_film_in_r²SCAN": {"C_Q_MHz": -21.1, "η": 0.85}, "C_Q_MHz": {"r²SCAN": -16.8, "LAK": -16.8, "HSE06": -17.3}, "η": {"r²SCAN": 0.88, "LAK": 0.88, "HSE06": 0.89}}], "other_atoms_within_4_Å": {"columns": "the atom (and its neighbours), its distance from the defect in Å, C_Q in MHz in the perfect film in r²SCAN, the same here in r²SCAN, LAK and HSE06, and η here in r²SCAN", "rows": ["Zn 44 (3 O and 1 H, was 4 O) 1.90 -23.3 -37.8 -38.1 -39.5 0.81", "Zn 32 (4 O) 2.10 -28.2 29.1 29.7 29.5 0.52", "O 105 (GaZn2) 2.64 4.44 3.74 -3.49 3.91 0.99", "O 92 (Ga2Zn) 2.75 4.77 4.84 4.59 4.97 0.34", "O 113 (Ga2Zn2) 2.79 2.46 2.51 2.35 2.66 0.36", "O 128 (GaZn3) 2.87 -2.69 -2.60 -2.50 -2.71 0.30", "O 107 (Ga3Zn, was Ga3) 2.90 4.24 2.53 2.35 2.67 0.58", "O 98 (Zn4) 2.96 -1.28 -1.54 -1.52 -1.52 0.55", "O 133 (GaZn3) 2.96 1.88 -1.45 -1.37 -1.57 0.34", "Ga 14 (4 O) 2.99 -10.6 7.9 7.9 8.3 0.81", "O 153 (GaZn2) 3.00 4.09 3.89 3.62 4.06 0.52", "O 91 (GaZn2) 3.19 4.20 -3.55 -3.27 -3.74 0.82", "Zn 56 (4 O) 3.36 18.6 14.0 14.2 14.3 0.64", "Ga 20 (4 O) 3.47 -7.1 8.4 8.4 8.9 0.88", "Zn 65 (4 O) 3.49 19.3 22.6 23.0 23.3 0.60", "Zn 64 (4 O) 3.52 20.8 22.2 22.7 22.5 0.47", "Zn 49 (4 O) 3.55 17.2 19.2 19.6 19.7 0.79", "O 131 (Ga2Zn) 3.92 4.99 4.46 4.13 4.63 0.50", "Zn 37 (5 O) 3.92 34.1 26.1 26.8 26.5 0.84", "O 109 (Ga2Zn2) 4.00 3.66 3.70 3.44 3.89 0.43"]}, "run_times": ["r²SCAN ground state, with core levels and field gradients, in VASP, 2 runs (156 atoms): 503 to 606 s each on 16 vCPUs (AMD EPYC).", "LAK ground state, with core levels and field gradients, in VASP (156 atoms): 573 s on 16 vCPUs (AMD EPYC).", "HSE06 ground state, with core levels and field gradients, in VASP (156 atoms): 1,828 s on 16 vCPUs (Intel Xeon)."]}